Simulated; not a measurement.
{"formula": "BaAcTcN4", "space_group": "P2_1/m", "property": "relaxed structure and formation energy", "method": {"name": "r²SCAN", "program": "dft", "known_error": "On compounds other than oxides and halides in our tests, it missed measured formation enthalpies by 0.06 eV per atom and volumes by 1.6% on average."}, "notes": ["A learned potential took the relaxation's first steps, and DFT finished it. No distortion of lower symmetry was looked for, except any that an order of spins or orbitals brings, so the crystal may be unstable against one.", "The values with spin–orbit coupling rest on a further run, with no atom moved. All the others leave it out.", "The hull is built from a list of measured and predicted phases of these elements, in the same method. Most of those were relaxed by a learned potential and then loosely by DFT, which in a few left the potential's cell as it was.", "In our tests the cohesive energies of 22 transition metals missed by 0.4 eV per atom on average, and a compound carries its elements' errors in proportion.", "The density takes Tc's mass number as 98.", "A label such as N1 counts that element's sites, in the structure's order.", "The formation energy is relative to bcc Ba, fcc Ac, hcp Tc and N₂ molecules.", "Our list of phases has no other structure of this formula, so none was compared.", "Technetium and actinium have no stable isotopes, so this crystal is radioactive.", "The gap in r²SCAN is typically 20 to 30% too narrow, by our tests."], "values": {"formation_energy_eV_per_atom": -0.958, "energy_above_hull_meV_per_atom": 0, "cohesive_energy_eV_per_atom": 5.38, "band_gap_eV": 2.13, "gap_is_direct": false, "least_direct_gap_eV": 2.26, "density_g_per_cm3": 6.38, "volume_Å3_per_atom": 19.27, "magnetic_order": "none", "formation_energy_with_spin_orbit_eV_per_atom": -0.955, "band_gap_with_spin_orbit_eV": 2.12, "least_direct_gap_with_spin_orbit_eV": 2.25, "dimensions_of_bonding": 3, "is_polar": false, "nearest_neighbours_Å": {"Tc–N": 1.79, "Ac–N": 2.58, "Ba–N": 2.83}, "neighbours": {"Ba": "8 N at 2.83 to 3.17 Å", "Ac": "8 N at 2.58 to 3.16 Å, 4 Tc (1 at 3.27, 1 at 3.34 and 2 at 3.49 Å), 2 Ba at 3.78 and 3.83 Å and 2 Ac at 4.01 Å", "Tc": "4 N (1 at 1.79, 2 at 1.80 and 1 at 1.81 Å) and 4 Ac (1 at 3.27, 1 at 3.34 and 2 at 3.49 Å) [TcN₄ tetrahedron, angles 105 to 113°]", "N1": "1 Tc at 1.79 Å, 3 Ac (1 at 2.66 and 2 at 3.16 Å) and 1 Ba at 3.02 Å", "N2": "1 Tc at 1.81 Å, 1 Ac at 2.61 Å and 3 Ba (1 at 2.95 and 2 at 3.10 Å)", "N3": "1 Tc at 1.80 Å, 2 Ac at 2.58 and 2.87 Å and 2 Ba at 2.83 and 3.17 Å"}, "shortest_distances_of_other_pairs_Å": {"Ba–Tc": 3.53}, "lowest_mixture_of_other_formulas": [{"formula": "Ba2TcN3", "space_group": "P-1", "share_of_atoms": 0.429, "formation_energy_eV_per_atom": -0.84, "structure_is_by_analogy": true}, {"formula": "Ac3Tc2N8", "space_group": "R-3m", "share_of_atoms": 0.309, "formation_energy_eV_per_atom": -0.849, "structure_is_from": "OQMD"}, {"formula": "Ac3TcN5", "space_group": "I4/mcm", "share_of_atoms": 0.214, "formation_energy_eV_per_atom": -1.139, "structure_is_from": "OQMD"}, {"formula": "N2", "space_group": "Pa-3", "share_of_atoms": 0.048, "formation_energy_eV_per_atom": -0.016, "structure_is_from": "the Materials Project"}], "energy_above_that_mixture_meV_per_atom": -90}, "structure": {"cell": {"a": 6.296, "b": 5.904, "c": 7.58, "beta": 106.76}, "sites": [["Ba", "2e", 0.218, 0.25, 0.4307], ["Ac", "2e", 0.2753, 0.25, 0.9476], ["Tc", "2e", 0.7337, 0.25, 0.8099], ["N", "2e", 0.9027, 0.25, 0.0451], ["N", "2e", 0.919, 0.25, 0.667], ["N", "4f", 0.4474, 0.5072, 0.2281]], "relaxed_in": "r²SCAN", "before_relaxation": {"source": "a calculated one from the Alexandria database", "space_group": "P2_1/m", "cell": {"a": 6.338, "b": 5.962, "c": 7.626, "beta": 106.58}, "sites": [["Ba", "2e", 0.217, 0.25, 0.427], ["Ac", "2e", 0.2766, 0.25, 0.9463], ["Tc", "2e", 0.7367, 0.25, 0.813], ["N", "2e", 0.9091, 0.25, 0.048], ["N", "2e", 0.9218, 0.25, 0.6674], ["N", "4f", 0.4464, 0.5068, 0.2228]]}}, "notes_on_the_results": {"notes": ["Through its 8 N, Ba shares faces with 2 Ac, edges with 4 Ba, 2 Ac and 3 Tc, and corners with 2 Ba, 4 Ac and 2 Tc. Through its 8 N, Ac shares faces with 2 Ba, edges with 2 Ba, 4 Ac and 4 Tc, and corners with 4 Ba and 2 Ac. Through its 4 N, Tc shares edges with 3 Ba and 4 Ac, and corners with 2 Ba.", "No moments survive from a start with parallel spins.", "The band gap is indirect, from a point near k = (0.23, 0.35, −0.21) to Γ. The least direct gap lies at a point near k = (0.23, 0.06, −0.01). Here k is in the reciprocal axes of the conventional cell."]}, "run_times": {"relaxation_and_ground_state": ["The learned potential PET-MAD, first guess at the structure, which DFT may not use (14 atoms): 15 s on 4 vCPUs (AMD EPYC).", "r²SCAN single point, 3 runs (14 atoms): from 13 s (24 k-points) to 63 s (36 k-points, spin-polarised) on 4 vCPUs (Intel Xeon), summing to 2.2 min.", "r²SCAN relaxation (14 atoms, 36 k-points, 13 steps): 35 s on 16 vCPUs (AMD EPYC).", "r²SCAN single point with band energies (14 atoms, 36 k-points, bands at 100 k-points): 8 s on 16 vCPUs (AMD EPYC).", "r²SCAN single point with band energies, 2 runs (14 atoms, 36 k-points): 30 s (bands at 30 k-points) and 34 s (bands at 39 k-points) on 4 vCPUs (Intel Xeon).", "r²SCAN+SOC single point with band energies (14 atoms, 24 k-points, bands at 16 k-points): 78 s on 16 vCPUs (Intel Xeon).", "Together these used 47 vCPU-minutes."]}}